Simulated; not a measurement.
{"formula": "Cu2MnIn", "space_group": "Fm-3m", "property": "relaxed structure and ground state", "method": {"name": "rVV10", "program": "VASP 6.6.1", "in_general": "The crystal is relaxed with density functional theory in VASP, a plane-wave PAW code, using rVV10, a nonlocal van der Waals functional, with spin. DFT starts from a learned potential's guess (PET-MAD or PET-OMat) where that lies near the starting structure, and from the starting structure too where the guess goes far. A few collinear magnetic orders are tried wherever a moment survives, and the relaxation keeps the starting symmetry unless such an order lowers it. All this is at 0 K, for perfectly ordered crystals, without zero-point energy, spin–orbit coupling or a Hubbard U. VASP gives the energies, forces and stresses, and our own optimiser moves the atoms and the cell, with the stress corrected for the finite cutoff.", "caveats": ["This functional's exchange is a GGA's, which makes a magnetic insulator's gap far too narrow, or closes it. In our test rev-vdW-DF2 gave NiCl₂ 1.0 eV, where HSE06 gave 4.2."]}, "notes": ["This functional's exchange is a GGA's, which makes a magnetic insulator's gap far too narrow, or closes it. In our test rev-vdW-DF2 gave NiCl₂ 1.0 eV, where HSE06 gave 4.2."], "values": {"volume_Å3_per_atom": 15.06, "density_g_per_cm3": 8.18, "formation_energy_eV_per_atom": 0.125, "band_gap_eV": 0.0, "magnetic_order": "ferromagnetic", "net_spin_moment_μB_per_formula_unit": 3.64, "largest_atomic_spin_moment_μB": 3.56}, "structure": {"cell": {"a": 6.223}, "sites": [["Cu", "8c", 0.25, 0.25, 0.25], ["Mn", "4a", 0, 0, 0], ["In", "4b", 0.5, 0.5, 0.5]], "relaxed_in": "rVV10", "starting_structure": "a measured one from the Crystallography Open Database", "before_relaxation": {"space_group": "Fm-3m", "cell": {"a": 6.187}, "sites": [["Cu", "8c", 0.25, 0.25, 0.25], ["Mn", "4a", 0, 0, 0], ["In", "4b", 0.5, 0.5, 0.5]]}}, "measured": ["Measured at an unlisted temperature: a = 6.187 Å (Physica Status Solidi, Sectio A: Applied Research 3, 959, 1970; COD 1524976). The relaxed volume is 1.8% larger."], "notes_on_the_results": {"notes": ["Relaxed Cu₂MnIn: space group Fm-3m, 4 atoms in the primitive cell, 15.06 Å³ per atom, 8.18 g/cm³", "Neighbours: Cu has 4 Mn at 2.69 Å, 4 In at 2.69 Å and 6 Cu at 3.11 Å. Mn has 8 Cu at 2.69 Å and 6 In at 3.11 Å. In has 8 Cu at 2.69 Å and 6 Mn at 3.11 Å.", "Formation energy: 0.125 eV per atom, from fcc Cu (space group Fm-3m), antiferromagnetic γ-Mn (space group I4/mmm, not its usual form) and fcc In (space group Fm-3m, not its usual form).", "Magnetism: ferromagnetic, with a net moment of 3.64 μB per formula unit (μ₀M = 0.703 T). The moments within atomic spheres, whose radii are about 0.4 of each atom's shortest bond and so grow with it, are Mn 3.56, In −0.04 μB.", "This is the lowest state found from five collinear starts. On the structure relaxed from parallel spins, rougher runs with fewer k-points give the states these energies in meV per Mn, by the share of Mn–Mn pairs that are opposed: parallel, 0; 1/4 at 4.41 Å and half at 6.23 Å, +27; 2/3 at 4.41 Å and none at 6.23 Å, +88; half at 4.41 Å and all at 6.23 Å, +149. With each relaxed and with the full k-points, the best other state of short period lies 63 meV per Mn higher. An order that turns over less often, as with two layers up and two down, or unevenly, as with one spin in four, lies closer to parallel spins, at +28 meV per Mn with the full k-points, but isn't counted as the best other state. The list leaves out further states, from +155 up.", "Band gap (rVV10): none, so it is a metal. The density of states at the Fermi level, averaged over about 0.1 eV, is 0.37 per eV per atom. Its spin polarisation is 10%, in favour of the minority spin."]}, "run_times": {"this_calculation": ["VASP, rVV10 single point, 7 runs (spin-polarised): from 18 s (4 atoms, 4×4×4 k-mesh, light settings) to 2.1 min (8 atoms, 392 k-points) on 16 vCPUs, summing to 7.3 min.", "VASP, rVV10 single point, 3 runs (16 atoms, spin-polarised): from 2.0 min (128 k-points, light settings) to 4.3 min (196 k-points) on 32 vCPUs, summing to 9.5 min.", "The learned potential PET-OMat, finite-difference Hessian to precondition DFT's relaxation, 4 runs: from 4 s (4 atoms) to 6 s (8 atoms) on 4 vCPUs (AMD EPYC), summing to 20 s.", "VASP, rVV10 relaxation, 4 runs (spin-polarised): from 83 s (4 atoms, 7×7×7 k-mesh, 3 steps) to 7.6 min (8 atoms, 392 k-points, 4 steps) on 16 vCPUs, summing to 15 min.", "VASP, rVV10 single point with band energies (4 atoms, 12×12×12 k-mesh, bands at 72 k-points, spin-polarised): 82 s on 16 vCPUs (AMD EPYC).", "Together these used 11 vCPU-hours."]}}